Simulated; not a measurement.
{"formula": "Cu2BrCl", "space_group": "I-42d", "property": "band gap", "method": {"name": "HSE06, without phonons or spin–orbit coupling, but for the values that name the coupling", "program": "dft", "known_error": "In our tests on 80 compounds of Cu or Ag, HSE06 missed the measured gap by 0.35 eV on average, and was usually too narrow."}, "notes": ["The remaining notes are on the crystal's structure and ground state.", "r²SCAN binds monovalent Cu in halides too weakly against divalent Cu and the metal, by 0.3 to 0.5 eV for each Cu atom in our tests against measurement. So it makes the real CuCl, CuBr and CuI unstable, and halides with less Cu too stable."], "structure": {"cell": {"a": 5.492, "c": 11.058}, "sites": [["Cu", "8d", 0.2721, 0.25, 0.125], ["Br", "4a", 0, 0, 0], ["Cl", "4b", 0, 0, 0.5]], "relaxed_in": "r²SCAN", "starting_structure": "a calculated one from the Alexandria database"}, "values": {"band_gap_eV": 2.31, "gap_type": "direct", "valence_top_at": "Γ", "conduction_bottom_at": "Γ", "least_direct_gap_eV": 2.31, "band_gap_with_spin_orbit_eV": 2.29}, "ground_state": {"method": "r²SCAN", "program": "dft", "energy_above_hull_meV_per_atom": 53, "band_gap_eV": 0.95, "magnetic_order": "none"}, "notes_on_the_results": {"notes": ["The gap with spin–orbit coupling is HSE06's, less the 0.02 eV that the coupling takes from the gap in r²SCAN on this structure."]}, "run_times": {"this_property": ["HSE06 single point with band energies (8 atoms, 5×5×5 k-mesh, bands at 1 k-point): 26 s on 16 vCPUs (Intel Xeon).", "r²SCAN+SOC single point with band energies (8 atoms, 5×5×5 k-mesh, with a search for the band edges over many further k-points): 23 s on 16 vCPUs (Intel Xeon).", "Together these used 13 vCPU-minutes.", "Of these, the runs added for a study of the band edges with spin–orbit coupling (methods run: r²SCAN+SOC) used 6.1 vCPU-minutes.", "A calculation may also rest on runs that weren't added for it."]}}